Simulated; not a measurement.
{"formula": "Sc2(HPO3)3", "space_group": "P6_3/m", "property": "lattice thermal conductivity", "of": {"temperature_K": 600}, "method": {"name": "the phonons' Boltzmann equation with three-phonon, four-phonon and isotope scattering, and wave-like tunnelling between branches, on forces from r²SCAN", "program": "The DFT code, phono3py 4.13 and FourPhonon 1.3, with our own scripts for the force constants", "known_error": "In our tests near 300 K, some in PBEsol, crystals that were too anharmonic for this method or had imaginary modes came out at 0.3 to 4 times the measured value."}, "notes": ["An element's sites are numbered in the order in which the structure lists them.", "Wavevectors q are in the reciprocal axes of the conventional cell.", "The remaining notes are on the crystal's structure and ground state.", "The gap in r²SCAN is typically 20 to 30% too narrow, by our tests."], "caution": "Some of these results are doubtful; see the notes after them.", "values": {"conductivity_W_per_m_K": null}, "structure": {"cell": {"a": 8.375, "c": 7.716}, "sites": [["Sc", "4f", "1/3", "2/3", 0.0459], ["H", "6h", 0.0076, 0.1766, 0.25], ["P", "6h", 0.355, 0.0421, 0.25], ["O", "6h", 0.139, 0.4997, 0.25], ["O", "12i", 0.1511, 0.7118, 0.5853]], "relaxed_in": "r²SCAN", "starting_structure": "a measured one from the Crystallography Open Database"}, "ground_state": {"method": "r²SCAN", "program": "dft", "energy_above_hull_meV_per_atom": 8, "magnetic_order": "none"}, "notes_on_the_results": {"notes": ["The conductivity isn't settled, since the calculation gives its phonons a mean width of 13.5% of their frequencies, which is too wide for the method, whose limit is 8%. That width may be the method's error, since the crystal has stiff bonds, with phonons up to 2504 cm⁻¹, and where such bonds swing, as in a molecular ion, this method can overstate four-phonon scattering. Without four-phonon scattering, whose calculated rates are unsure once they are so high, the mean width would be 4.4%. The fitted force constants give no imaginary phonon.", "The solution itself came to 1.05 W/(m K), as a mean over directions. That and the figures below may be far off, and count as no values. In our tests, crystals that were too anharmonic mostly came out at 0.4 to 0.9 times their measured conductivities, but CuI at 4 times. The force constants were fitted to the forces in 44 randomly displaced supercells, with Born charges found by perturbation theory with r²SCAN.", "By direction, the solution came to 0.90 W/(m K) in the plane of a and b, and 1.36 along c.", "The heat capacity is 2.39 MJ/(m³ K). In displacements as large as classical thermal motion's, the cubic forces are 21% of the harmonic ones. The strongest bonds set that figure, which says little of a loosely held atom. Over all the modes, most of which carry little heat, the phonons' widths are on average 13.5% of their frequencies, and would be 4.4% without four-phonon scattering. Four-phonon collisions make 63% of the scattering of those that carry the heat.", "Half of the heat is carried by phonons below 91 cm⁻¹, and nine tenths below 527, in a spectrum that reaches 2504 and whose widest gap runs from 1260 to 2497. Half is carried by free paths of over 0.92 nm, in modes that hold 2.5% of the heat capacity. Half is carried by phonons that are faster than 2.3 km/s, and half by those that live longer than 0.44 ps. These medians follow whichever modes still carry the heat, so more scattering can raise them.", "By frequency, in steps of 200 cm⁻¹ from zero, the shares of the heat are 74, 11, 6, 0, 0 and 7%, with 1% above 1200. By branch, counted from the lowest at each wavevector, the first 6 carry 11, 16, 17, 1, 2 and 1%, and the other 96 together 52%.", "These are the 8 modes with the largest shares of the heat on this mesh of 175 wavevectors, each with its number of equivalent wavevectors, its frequency, speed and lifetime, and their joint share: branch 3 at q = (1/5, 0, 0), ×6, 27 cm⁻¹, 2.7 km/s, 3.4 ps, 5.9%; branch 2 at q = (1/5, 0, 0), ×6, 27 cm⁻¹, 2.7 km/s, 3.1 ps, 5.5%; branch 3 at q = (1/5, 0, 1/7), ×12, 51 cm⁻¹, 5.1 km/s, 0.46 ps, 4.4%; branch 3 at q = (0, 0, 1/7), ×2, 41 cm⁻¹, 6.4 km/s, 1.4 ps, 3.0%; branch 1 at q = (1/5, 0, 1/7), ×12, 24 cm⁻¹, 2.6 km/s, 0.91 ps, 2.4%; branch 2 at q = (1/5, 1/5, 1/7), ×12, 41 cm⁻¹, 2.0 km/s, 2.0 ps, 2.4%; branch 3 at q = (1/5, 1/5, 1/7), ×12, 61 cm⁻¹, 3.4 km/s, 0.47 ps, 1.7%; branch 1 at q = (0, 0, 1/7), ×2, 19 cm⁻¹, 3.1 km/s, 3.0 ps, 1.4%. The modes nearest Γ also stand for the longer waves that the mesh misses, so their shares, and those of the lowest frequencies, depend on the mesh. The four-phonon rates are sampled at random, so the lifetime and share of a mode that is scattered mostly that way can be far off.", "It would be 100% higher without four-phonon scattering, the same with one isotope of each element, and the same by relaxation times. Tunnelling between modes gives 76% of it, or 0.80 W/(m K), which is left out of the shares of the heat above. Our own correction for the longest sound waves, which phono3py's mesh samples poorly, gives 3% of the conductivity. In grains of 100 nm, whose walls scatter every phonon, it is 1.05 W/(m K), or 100% as much. That includes 0.80 W/(m K) of tunnelling, which was calculated again with the walls' scattering added to the modes' widths. Of the heat in those grains, tunnelling aside, half is carried below 94 cm⁻¹ and nine tenths below 543, and the lowest three branches carry 43%. With tunnelling, the conductivity within such a grain is 0.90 W/(m K) along a, 0.90 along b and 1.35 along c. Tunnelling isn't calculated again for the mean values without four-phonon scattering and with one isotope of each element, but is held at 0.80 W/(m K).", "By the fitted force constants, the lowest optical mode at Γ is 77 cm⁻¹, with 78% of its kinetic energy on O (77% on O2) and 15% on P; and the lowest mode of the waves that double the cell, at M, is 24 cm⁻¹, moving the atoms mostly perpendicular to c, with 44% of its kinetic energy on O (29% on O2 and 15% on O1), 30% on Sc and 24% on P. Under 40 cm⁻¹ the fit can be off by tens of cm⁻¹, and can hide a weak instability. A mode can be low because its atoms are heavy, so these shares needn't show which atom is held most loosely.", "At 600 K its phonons are strongly damped. Heat then also shifts their frequencies, which is left out, and can change the value by a third or more. The widths and the four-phonon share may be too high, and the conductivity too low, since the crystal has stiff bonds, with phonons up to 2504 cm⁻¹, and where such bonds swing, as in a molecular ion, this method can overstate four-phonon scattering. Hydrogen's zero-point motion is large, and its effect on the force constants is left out. In our test, r²SCAN gave LiH 1.5 times its measured conductivity, and NaH 3 times a pressed pellet's.", "A separate calculation of its harmonic spectrum, by frozen waves, found no imaginary mode at its own wavevectors."]}, "run_times": {"this_property": ["Drawing of randomly displaced supercells: 4 s on 4 vCPUs (AMD EPYC).", "r²SCAN single point, 48 runs: from 7 s (102 atoms, 4 k-points) to 31 s (170 atoms, 4 k-points) on 16 vCPUs (AMD EPYC), summing to 13 min.", "r²SCAN DFPT permittivity and Born charges with their ground state (34 atoms, 3×3×3 k-mesh, further k-points of its own for the field's response): 17 s on 16 vCPUs (AMD EPYC).", "phono3py and FourPhonon, phonon Boltzmann transport with three-phonon scattering and randomly sampled four-phonon processes, after a fit of force constants to given forces (34 atoms, 175 three-phonon q-points): 4.5 min on 16 vCPUs (AMD EPYC).", "Together these used 4.8 vCPU-hours."]}}